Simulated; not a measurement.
{"formula": "Gd4Mo4O11", "space_group": "Pbam", "property": "surface energy and band edges", "of": {"face": "(0 1 0)", "termination": "Gd, with Gd at 0.19 Å and 4 O at 1.02 Å beneath it as cut"}, "method": {"name": "r²SCAN+U (U = 2.7 eV on Mo) on a slab", "program": "dft", "known_error": "Magnets with a gap are untested, and on ten faces of other crystals ionisation energies were on average 0.8 eV too low in r²SCAN and 0.4 eV off in HSE06, and up to 1.7 and 1.1 too low. No slab in those tests had a U."}, "notes": ["Those differ slightly, which adds to the error of any difference between the runs, and can by itself fail a check.", "The slab was started in the crystal's magnetic order, and no other was tried at the face.", "The band edges are the crystal's own, and leave out the face's states in the gap.", "The moments are sizes, for each element's outermost atoms, however deep those lie. Each is within a sphere whose radius is about 0.4 of its atom's shortest bond, so a change in that bond at the face changes the value by that alone.", "The cut breaks 18.8 Gd–O (2.34 to 2.65 Å) bonds per nm², for the two new faces together.", "In the slab's middle, the orbitals that have a U started from the crystal's own filling. Near its faces they went on from a thinner slab's, which had started from that too. The free atoms were slightly shaken. The outer ions' other fillings weren't searched, and one may lie lower.", "The slab is bare and stoichiometric. A learned potential (PET-OMat, with Tb for Gd) chose its cut and starting positions, from which r²SCAN+U relaxed it, with its middle held. A reconstruction may have been missed.", "The remaining notes are on the crystal's structure and ground state.", "The gap in r²SCAN+U may be too narrow, but a U on Mo or W can also open a gap in a crystal that is really a metal.", "r²SCAN+U can choose the wrong magnetic order, or give one to a crystal that really has none."], "caution": "Some of these results are doubtful; see the notes after them.", "values": {"surface_energy_J_per_m2": 1.43, "ionisation_energy_eV": 2.01, "electron_affinity_eV": 0.53, "gap_at_face_eV": 0.6, "filled_surface_states_above_valence_top_eV": 0.18, "empty_surface_states_below_conduction_bottom_eV": 0.71, "tensile_surface_stress_averaged_over_directions_N_per_m": -0.7, "outer_atoms_move_out_from_slab_middle_A": {"Gd": -0.23}, "moment_within_spheres_of_topmost_atoms_μB": {"Gd": 6.74, "Mo": 1.27}, "their_moment_within_spheres_in_the_crystal_μB": {"Gd": 6.86, "Mo": 1.29}}, "structure": {"cell": {"a": 10.895, "b": 16.175, "c": 5.854}, "sites": [["Gd", "4g", 0.0821, 0.0975, 0], ["Gd", "4g", 0.179, 0.7755, 0], ["Gd", "4h", 0.1026, 0.2365, 0.5], ["Gd", "4h", 0.1134, 0.9209, 0.5], ["Mo", "4g", 0.0988, 0.4278, 0], ["Mo", "4h", 0.0938, 0.4335, 0.5], ["Mo", "8i", 0.1363, 0.5877, 0.2513], ["O", "4e", 0, 0, 0.2533], ["O", "4g", 0.0463, 0.6578, 0], ["O", "4g", 0.2334, 0.5203, 0], ["O", "4h", 0.0415, 0.6559, 0.5], ["O", "4h", 0.2339, 0.521, 0.5], ["O", "8i", 0.0343, 0.8267, 0.2514], ["O", "8i", 0.1928, 0.3609, 0.259], ["O", "8i", 0.2292, 0.174, 0.2383]], "relaxed_in": "r²SCAN+U (U = 2.7 eV on Mo)", "starting_structure": "a measured one from the Crystallography Open Database", "slab": {"atoms": 152, "thickness_A": 32.4, "surface_cell": {"a": 5.85, "b": 10.9, "gamma": 90.0}}}, "ground_state": {"method": "r²SCAN+U", "program": "dft", "energy_above_hull_meV_per_atom": 112, "magnetic_order": "antiferromagnetic"}, "notes_on_the_results": {"notes": ["The lowest of the face's empty states lies only 1.23 eV under the vacuum level, and so may reach well outside the face.", "A calculation of the band edges in HSE06 failed, since the slab's spins changed in one of its runs.", "The remaining notes are on the crystal's structure and ground state.", "The lowest calculated mixture of competing phases rests on the fitted energy of Mo, with which that metal's compounds are usually off by 0.1 eV for each of its atoms, and seldom by over 0.3. Alloys and other metal-rich compounds of Mo are left out in r²SCAN+U, and one of them might lower the mixture.", "In its magnetic order, a distortion shifts atoms by up to 0.04 Å, which is averaged out in the structure that is given.", "A U works against bonds between atoms of Mo or W, and favours moments in their place. In this crystal, atoms of Mo or W have moments, and their polyhedra share edges or faces. Not all such neighbours really bond. But if these do, their moments, their couplings and the gap may be false, and a form with shorter bonds may be more stable. An oxide may also seem much more stable than it is: of 36 with such moments, the U lowered the energy above the hull in 28, and by over 100 meV per atom in 11."]}, "run_times": {"this_property": ["The learned potential PET-OMat, first guess at the structure, which DFT may not use (76 atoms): 20 s on 4 vCPUs (AMD EPYC).", "The learned potential PET-OMat, screening and relaxations of candidate slabs, 5 runs: from 8 s (at most 96 atoms) to 10 min (at most 195 atoms, 6 faces) on 16 vCPUs, summing to 20 min.", "r²SCAN+U relaxation in a fixed cell, 8 runs (spin-polarised): from 3.2 min (76 atoms, 16 k-points, 7 steps) to 46 min (152 atoms, 3 k-points, cell with vacuum, 22 steps) on 16 vCPUs, summing to 96 min.", "r²SCAN+U relaxation in a fixed cell, 2 runs (spin-polarised, cell with vacuum): 20 min (152 atoms, 12 k-points, 8 steps) and 65 min (228 atoms, 8 k-points, 11 steps) on 32 vCPUs (Intel Xeon).", "r²SCAN+U single point, 12 runs (spin-polarised): from 37 s (76 atoms, 6 k-points, cell with vacuum) to 18 min (152 atoms, 15 k-points, cell with vacuum) on 16 vCPUs, summing to 75 min.", "r²SCAN+U single point (228 atoms, 10 k-points, spin-polarised, cell with vacuum): 17 min on 32 vCPUs (AMD EPYC).", "r²SCAN+U single point with band energies, 3 runs (spin-polarised): from 61 s (76 atoms, 6 k-points, bands at 1 k-point) to 18 min (152 atoms, 15 k-points, bands at 22 k-points, cell with vacuum) on 16 vCPUs, summing to 20 min.", "r²SCAN+U single point with band energies (228 atoms, 10 k-points, bands at 14 k-points, spin-polarised, cell with vacuum): 47 min on 32 vCPUs (Intel Xeon).", "HSE06 single point with band energies (76 atoms, 6 k-points, bands at 2 k-points, spin-polarised): 5.6 min on 32 vCPUs (AMD EPYC).", "PBEsol+U single point, 2 runs (76 atoms, 4 k-points, spin-polarised): 28 to 33 s each on 16 vCPUs (AMD EPYC).", "PBEsol+U search for the lowest filling of the orbitals (76 atoms, 4 k-points, spin-polarised, light settings): 7.3 min on 16 vCPUs (AMD EPYC).", "HSE06 single point with band energies (76 atoms, 6 k-points, bands at 2 k-points, spin-polarised): 57 min on 32 vCPUs (AMD EPYC).", "HSE06 single point (76 atoms, 6 k-points, spin-polarised, cell with vacuum): 14 h on 32 vCPUs (Intel Xeon).", "HSE06 single point, with its SCF unconverged, 2 runs (152 atoms, 3 k-points, spin-polarised, cell with vacuum): 3.7 to 5.6 h each on 32 vCPUs (Intel Xeon).", "Together these used 927 vCPU-hours.", "These runs were for 3 cuts of its faces together."]}}